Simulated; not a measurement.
{"formula": "Sc8FeBi2", "space_group": "Immm", "property": "magnetic ground state among collinear orders", "method": {"name": "r²SCAN", "program": "dft", "known_error": "On metals of V to Ni other than oxides and halides in our tests, it told rightly whether a magnet has a net moment or is an antiferromagnet in 82 of 96, made strong magnets' net moments 14% too large on average, and gave moments to 13 of 22 that have no magnetic order. Its competing phases and elements may have used any of our builds. Put on one zero, their energies agreed within 0.13 meV per atom in nine of ten, but about one magnetic run in fifty ended in another state."}, "notes": ["The moments are spins alone, and a site's is that within a sphere whose radius is about 0.4 of its atom's shortest bond.", "A label such as Sc2 counts that element's sites, in the structure's order.", "The values with spin–orbit coupling rest on a further run, with no atom moved and the spins started along c. All the others leave it out.", "r²SCAN puts the magnetic metals Cr, Fe and Co too low in energy beside many of their compounds, so one that has been made can seem unstable, most of all where that element is among its competing phases.", "Plain r²SCAN's moments in the antiferromagnetic metals that we tested were about right where the measured ones are large, but 1 to 2 μB too high where those are about 2 μB or less. Plain r²SCAN also gives moments, small or large, to many metals that have no magnetic order."], "caution": "Some of these results are doubtful; see the notes after them.", "structure": {"cell": {"a": 5.131, "b": 6.548, "c": 14.68}, "sites": [["Sc", "4g", 0, 0.2401, 0], ["Sc", "4i", 0, 0, 0.1857], ["Sc", "8l", 0, 0.237, 0.3831], ["Fe", "2b", 0, 0.5, 0.5], ["Bi", "4j", 0.5, 0, 0.3126]], "relaxed_in": "r²SCAN", "starting_structure": "a calculated one from the Alexandria database"}, "values": {"magnetic_order": "antiferromagnetic", "kind_of_order_is_decided_in_this_method": false, "net_moment_μB_per_formula_unit": 0.0, "site_moments_μB": {"Sc2": [0.44, -0.44], "Fe": [0.66, -0.66]}, "with_spin_orbit": {"sizes_of_spin_moments_μB": {"Sc": {"from": 0.0, "to": 0.45}, "Fe": 0.62}}, "without_it_on_the_same_k_points": {"sizes_of_spin_moments_μB": {"Sc": {"from": 0.0, "to": 0.43}, "Fe": 0.65}}, "list_of_orders": [{"order": "the ground state's order (spins opposed in half of the Fe–Sc2 pairs at 3.74 Å and all of the Fe–Fe pairs at 5.12 Å)", "energy_meV_per_magnetic_atom": -3.2}, {"order": "parallel spins on Fe (0.1 μB on Sc and 1.0 μB on Fe)", "energy_meV_per_magnetic_atom": 0}, {"order": "spins opposed in all of the Fe–Sc2 pairs at 3.74 Å and none of the Fe–Fe pairs at 5.12 Å (0.2 μB on Sc and 0.9 μB on Fe)", "energy_meV_per_magnetic_atom": 0.1}]}, "ground_state": {"method": "r²SCAN", "program": "dft", "energy_above_hull_meV_per_atom": 144}, "notes_on_the_results": {"notes": ["By their coarse meshes of k-points, the list's energies can be several meV off.", "The magnetic order is undecided, since the lowest states are too close to rank with confidence. One of them has a net moment of 0.6 μB per formula unit, and the values are for another. Spins are opposed in half of the Fe–Sc2 pairs at 3.74 Å and in half of the Sc2–Sc2 pairs at 4.57 Å. The spins form (101) layers 1.5 to 1.8 Å apart, three up and three down. DFT often gives a metal weak moments that the real one lacks, so this one's may not be real.", "This is the lowest state found from ten collinear starts. The list's distances and energies, per magnetic atom, are from rougher runs with fewer k-points, on the structure relaxed from parallel spins. With the two compared states relaxed and with the full k-points, this state lies 3.5 meV per magnetic atom below the state whose large Fe spins are parallel. The list leaves out further states, from +1.0 up. The atoms that count as magnetic here are 1/4 of the Sc and all of the Fe."]}}